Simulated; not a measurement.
{"formula": "Tl4RhSbCl12", "space_group": "P4/mmm", "property": "Mössbauer parameters", "of": {"nucleus": "121Sb"}, "method": {"name": "r²SCAN+rVV10", "program": "dft", "known_error": "In our tests its isomer shifts missed 16 measured ones by 0.5 mm/s on average, and its quadrupole couplings missed 83 measured ones of various elements, three of them Sb's, by 10% in the median."}, "notes": ["The parameters are for atoms at rest. Velocities are for the γ ray of 37.13 keV. The coupling is eQVzz, for the ground level's tabulated quadrupole moment Q of −543 mb (Stone, IAEA, INDC(NDS)-0833, 2021).", "The isomer shift is against InSb, from the density at the nucleus by a straight line that is fitted to the measured shifts of 16 sites. In our tests that line put InSb itself at +0.47 mm/s, and not at zero. How well it ranks similar crystals hasn't been tested.", "Spin–orbit coupling is left out, which can move the gradients at and beside Tl and Sb. In our tests it moved some heavy elements' by next to nothing, and Bi's in Bi₂Se₃ by over half."], "caution": "The crystal's structure or ground state is in some doubt; see the notes after the results.", "structure": {"cell": {"a": 6.86, "c": 9.892}, "sites": [["Tl", "4i", 0, 0.5, 0.2184], ["Rh", "1a", 0, 0, 0], ["Sb", "1d", 0.5, 0.5, 0.5], ["Cl", "2g", 0, 0, 0.2373], ["Cl", "2h", 0.5, 0.5, 0.2566], ["Cl", "4j", 0.2416, 0.2416, 0], ["Cl", "4k", 0.2544, 0.2544, 0.5]], "relaxed_in": "r²SCAN+rVV10", "starting_structure": "a guess, made by putting other elements into another crystal's structure, and relaxing or resizing it with learned potentials"}, "values": {"sites": {"Sb": {"isomer_shift_mm_per_s": 4.29, "quadrupole_coupling_mm_per_s": -1.41, "Vzz_1e21_V_per_m2": 3.21, "asymmetry": 0, "Vzz_axis": "along c (towards a neighbouring Cl)"}}}, "ground_state": {"method": "r²SCAN+rVV10", "program": "dft", "energy_above_hull_meV_per_atom": 0, "magnetic_order": "none"}, "notes_on_the_results": {"notes": ["By Löwdin's projections, Sb's valence shell holds 1.28 s and 2.18 p electrons, of which the p orbital along the axis of Vzz holds 0.73 electrons, and the two across it 0.73 each on average. These counts move charge from anions to cations, so they compare only between sites with like neighbours, and to about 0.03 electron. In our tests an imbalance of under 0.2 electron followed the gradient poorly. In a few test crystals an s electron was worth about −19 mm/s of shift, and a p electron +1.", "The remaining notes are on the crystal's structure and ground state.", "In our tests on compounds of Rh, Ir, Pd, Pt or Au with oxygen or a halogen, so narrow a gap in r²SCAN+rVV10 was typically 45 to 65% narrower than HSE06's, which may itself be too wide."]}, "run_times": {"this_property": ["r²SCAN+rVV10 single point with electric field gradients (18 atoms, 96 k-points): 41 s on 4 vCPUs (Intel Xeon).", "r²SCAN+rVV10 single point (18 atoms, 96 k-points): 24 s on 4 vCPUs (AMD EPYC).", "Together these used 4.3 vCPU-minutes."]}}